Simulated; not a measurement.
{"formula": "V6AuGe", "space_group": "Pm-3", "property": "electric field gradients and quadrupole couplings", "method": {"name": "r²SCAN", "program": "dft", "known_error": "In our tests on 74 crystals, none a known magnet or with a U, 83 quadrupole couplings lay typically 10% from the measured ones, but small ones can be far off, and in four salts with nearly degenerate d orbitals Fe's Mössbauer splittings were mostly 1.6 to 3 times too large."}, "notes": ["The gradients are for atoms at rest. Vzz is the tensor's principal value of largest size. A coupling is the size of eQVzz/h, for the isotope's tabulated quadrupole moment Q (Stone, IAEA, INDC(NDS)-0833, 2021).", "Spin–orbit coupling is left out, which can move the gradients at and beside Au. In our tests it moved some heavy elements' by next to nothing, and Bi's in Bi₂Se₃ by over half.", "The gradients are those of the magnetic state, whose order, uneven filling of the orbitals or slight distortion can give a site a gradient or an asymmetry that the structure's symmetry forbids. Where it makes a site's atoms differ, the largest is given. An NQR line leaves out the hyperfine field of that order, which would split it.", "The remaining notes are on the crystal's structure and ground state.", "r²SCAN can give a metal moments that are too large, or that the real one lacks, and can choose the wrong order."], "caution": "Some of these results are doubtful; see the notes after them.", "values": {"sites": {"V": {"Vzz_1e21_V_per_m2": 1.71, "asymmetry": 0.88, "Vzz_axis": "at 83° to its shortest bond (to V)", "isotope": "51V", "quadrupole_coupling_size_MHz": 2.15, "highest_NQR_line_MHz": 0.422}, "Au": {"Vzz_1e21_V_per_m2": null}, "Ge": {"Vzz_1e21_V_per_m2": 1.4, "asymmetry": 0.0, "isotope": "73Ge", "quadrupole_coupling_size_MHz": 6.64, "highest_NQR_line_MHz": 1.11}}}, "structure": {"cell": {"a": 4.839}, "sites": [["V", "6f", 0.2536, 0, 0.5], ["Au", "1a", 0, 0, 0], ["Ge", "1b", 0.5, 0.5, 0.5]], "relaxed_in": "r²SCAN", "starting_structure": "a calculated one, made by putting other elements into a structure from the Materials Project or the Crystallography Open Database and relaxing it with the learned potential PET-OMat"}, "ground_state": {"method": "r²SCAN", "program": "dft", "energy_above_hull_meV_per_atom": 17, "magnetic_order": "antiferromagnetic"}, "notes_on_the_results": {"notes": ["In 10²¹ V/m², Vzz comes out as +4.79 (asymmetry 0.00) at Au. That isn't given as a value, since this run lacks the harder PAW data that we use for that element.", "By Löwdin's projections, V's d orbitals hold 4.00 electrons, and dxy + dx²−y² − (dxz + dyz)/2 − dz² is +0.14, with z along the axis of Vzz. These counts move charge from anions to cations, so they compare only between sites with like neighbours, and to about 0.03 electron. A positive imbalance makes Vzz more positive, but uneven p orbitals, which aren't counted, often outweigh it.", "At Ge, a coarser mesh of k-points may change the gradient by up to a quarter, or by 0.04 × 10²¹ V/m² where it is small.", "Where the asymmetry is near 1, Vzz's sign and axis say little.", "The remaining notes are on the crystal's structure and ground state.", "In its magnetic order, a distortion strains the crystal by up to 1.0% and shifts atoms by up to 0.04 Å, which is averaged out in the structure that is given."]}, "run_times": {"this_property": ["r²SCAN single point with electric field gradients, 2 runs (8 atoms, spin-polarised): 1.8 min (2,000 k-points) and 2.7 min (3,456 k-points) on 16 vCPUs (AMD EPYC).", "r²SCAN single point (8 atoms, 864 k-points, spin-polarised): 58 s on 16 vCPUs (AMD EPYC).", "Together these used 87 vCPU-minutes."]}}